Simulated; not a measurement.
{"series": "CH3NC(CH3)O*, on the clean faces of conductors", "what_changes": "the face", "about": "These values are gathered from the members' own records, and the series may have further members that aren't given here. A pair of members is compared in the methods that have both. The methods disagree on it if two put it in opposite orders, each by more than any stated margin, and it's otherwise too close to tell if one is within that margin. Signs are counted likewise. A percentage is null where the mean size is within the margin. Agreement between methods doesn't show that they're right.", "quantities": [{"quantity": "the energy of 3 CH4(g) + NH3(g) + H2O(g) → CH3NC(CH3)O* + 5.5 H2(g), in eV", "methods_and_checks": ["Plane-wave PAW DFT. rev-vdW-DF2 made the structures and vibrations, from starts that learned potentials proposed, and r²SCAN+rVV10, optB88-vdW and RPBE are single points on those structures. optB88-vdW is close kin to rev-vdW-DF2, so their agreement shows little, and RPBE has no dispersion, so it binds large fragments too weakly. A star marks what is adsorbed. Each fragment is alone in its cell on a clean face, where a film that grows is crowded and rough. Energies are electronic, with no zero-point energy unless they say so. Against 9 binding energies of H, O and small molecules on Ru, Rh and Ir, derived from measurements, the mean absolute error was 0.33 eV (29% of the mean size) in rev-vdW-DF2, 0.49 (43%) in r²SCAN+rVV10, 0.33 (29%) in optB88-vdW and 0.29 (25%) in RPBE. In rev-vdW-DF2, all of them were too strong. RPBE's error is mostly that of NH₃ and two alkanes, which it binds too weakly or not at all. In rev-vdW-DF2, 7 differences between them of over 0.2 eV (0.61 on average) were 25% off, and 100% had the right sign. So rev-vdW-DF2 missed our pass mark (0.2 eV and 25%, with differences under 50% off and 85% right in sign). Trends between faces are barely tested. No measured case had a halogen, a precursor or a large ligand, or was on Mo or a compound."], "members": [{"member": "Co(0001)", "rev-vdW-DF2": 2.19, "r²SCAN+rVV10": 2.39, "optB88-vdW": 2.06, "RPBE": 3.91}, {"member": "Ir(111)", "rev-vdW-DF2": 1.95, "r²SCAN+rVV10": 2.13, "optB88-vdW": 1.84, "RPBE": 3.62}, {"member": "Ni(111)", "rev-vdW-DF2": 2.27, "r²SCAN+rVV10": 2.4, "optB88-vdW": 2.09, "RPBE": 3.81}, {"member": "Rh(111)", "rev-vdW-DF2": 2.14, "r²SCAN+rVV10": 2.35, "optB88-vdW": 2.0, "RPBE": 3.76}, {"member": "Ru(0001)", "rev-vdW-DF2": 1.73, "r²SCAN+rVV10": 1.93, "optB88-vdW": 1.64, "RPBE": 3.53}, {"member": "Ru(10-11)", "rev-vdW-DF2": 1.45, "r²SCAN+rVV10": 1.62, "optB88-vdW": 1.39, "RPBE": 3.44}, {"member": "Ru(10-15)", "rev-vdW-DF2": 1.1, "r²SCAN+rVV10": 1.3, "optB88-vdW": 0.97, "RPBE": 2.62}], "agreement": {"margin": 0.05, "all methods but RPBE": {"on_each_member's_sign": {"agree": 7, "disagree": 0}, "on_each_pair's_order": {"agree": 18, "disagree": 0, "too_close_to_tell": 3}}, "all methods": {"on_each_member's_sign": {"agree": 7, "disagree": 0}, "on_each_pair's_order": {"agree": 18, "disagree": 1, "too_close_to_tell": 2}}, "r²SCAN+rVV10 against rev-vdW-DF2": {"on_each_member's_sign": {"agree": 7, "disagree": 0}, "on_each_pair's_order": {"agree": 18, "disagree": 0, "too_close_to_tell": 3}, "mean_difference": 0.184, "mean_absolute_difference_as_percent_of_the_mean_size": 10.1, "mean_absolute_difference_in_changes_between_members_as_percent_of_their_mean_size": 5.9}, "optB88-vdW against rev-vdW-DF2": {"on_each_member's_sign": {"agree": 7, "disagree": 0}, "on_each_pair's_order": {"agree": 19, "disagree": 0, "too_close_to_tell": 2}, "mean_difference": -0.12, "mean_absolute_difference_as_percent_of_the_mean_size": 6.5, "mean_absolute_difference_in_changes_between_members_as_percent_of_their_mean_size": 8.9}, "RPBE against rev-vdW-DF2": {"on_each_member's_sign": {"agree": 7, "disagree": 0}, "on_each_pair's_order": {"agree": 18, "disagree": 1, "too_close_to_tell": 2}, "mean_difference": 1.69, "mean_absolute_difference_as_percent_of_the_mean_size": 92.4, "mean_absolute_difference_in_changes_between_members_as_percent_of_their_mean_size": 37.6}}}]}